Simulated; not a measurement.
{"formula": "NaGdP4O12", "space_group": "P2_1/c", "property": "orbital make-up of the electronic states", "method": {"name": "r²SCAN, with Löwdin's projections of the states", "program": "our DFT code", "known_error": "In our tests on 61 crystals, our DFT code and VASP agreed within 0.05 eV on a centre and 1 point on a share nine times in ten, but another choice of orbitals often changes a share by 10 to 60% of itself, and typically moves a centre by 0.1 eV, or by 0.3 for an early metal's d and 0.7 for a metal's p."}, "notes": ["Our DFT code projects the states on free atoms' orbitals, made orthogonal by Löwdin's method, and our own script averages over energy, so counts and shares are approximate.", "A shell's centre is the mean energy of the middle 80% of its filled states, over all its element's atoms, and its marks are the means around their 10% and 90% points. Its count includes its share of the bonds, so a formally empty shell has one too.", "What a shell has below the lowest energy that is counted, as in the 2s bands of N, O and F, is left out, so its count can be short.", "r²SCAN puts Gd's filled 4f states about 3 eV too high, and its empty ones too low.", "Energies are from the valence-band top, and states are counted down to −12 eV. A shell may have gaps between its marks, so its centre is a mean and needn't be a level. Weight in a distant band can pull a mark far out, and the centre too.", "The shares of the highest filled and the lowest empty state are means over any states that are degenerate with them. Those within 0.3 eV can differ, since a flatter band nearby can outweigh that state.", "The rest of the states lies in shells that aren't named, such as most elements' outer s, or in no orbital, as between the atoms. Most metals' empty p shells aren't projected on, so their neighbours' counts and shares take in part of that weight.", "The d shell of Gd is wide enough to take in part of the neighbours' states, so its weight in the filled states can be too high.", "These states are calculated without spin–orbit coupling, which would split Gd 4f.", "The remaining notes are on the crystal's structure and ground state.", "The gap in r²SCAN is typically 20 to 30% too narrow, by our tests.", "r²SCAN can choose the wrong magnetic order, or give one to a crystal that really has none."], "caution": "The crystal's structure or ground state is in some doubt; see the notes after the results.", "structure": {"cell": {"a": 7.184, "b": 13.064, "c": 12.1, "beta": 125.83}, "sites": [["Na", "4e", 0.0631, 0.222, 0.0634], ["Gd", "4e", 0.4628, 0.2183, 0.9764], ["P", "4e", 0.0057, 0.602, 0.257], ["P", "4e", 0.1142, 0.615, 0.7361], ["P", "4e", 0.3428, 0.6287, 0.196], ["P", "4e", 0.4293, 0.0905, 0.6993], ["O", "4e", 0.0746, 0.513, 0.7903], ["O", "4e", 0.095, 0.626, 0.1665], ["O", "4e", 0.0954, 0.1475, 0.8979], ["O", "4e", 0.1916, 0.6089, 0.4063], ["O", "4e", 0.203, 0.1663, 0.295], ["O", "4e", 0.2185, 0.6892, 0.8505], ["O", "4e", 0.2969, 0.5805, 0.7083], ["O", "4e", 0.3261, 0.7116, 0.106], ["O", "4e", 0.3437, 0.1623, 0.5831], ["O", "4e", 0.3506, 0.5219, 0.1343], ["O", "4e", 0.3609, 0.1103, 0.7922], ["O", "4e", 0.4757, 0.1328, 0.1547]], "relaxed_in": "r²SCAN", "starting_structure": "a calculated one from the Materials Project"}, "values": {"filled_shells": {"Gd 5d": {"electrons_per_atom": 1.1, "centre_eV": -3.42, "lower_mark_eV": -5.6, "upper_mark_eV": -0.9}, "Gd 4f": {"electrons_per_atom": 7.0, "centre_eV": -1.94, "lower_mark_eV": -2.3, "upper_mark_eV": -1.5}, "P 3p": {"electrons_per_atom": 1.1, "centre_eV": -5.52, "lower_mark_eV": -9.9, "upper_mark_eV": -1.8}, "O 2p": {"electrons_per_atom": 5.0, "centre_eV": -2.65, "lower_mark_eV": -6.8, "upper_mark_eV": -0.4}}, "shares_within_0.3_eV_of_the_valence_band_top_percent": {"O 2p": 96, "P 3p": 1, "Gd 4f": 1, "the rest": 2}, "shares_within_0.3_eV_of_the_conduction_band_bottom_percent": {"Gd 4f": 98, "O 2p": 1, "the rest": 1}, "shares_of_the_highest_filled_state_percent": {"O 2p": 97, "P 3p": 1, "the rest": 2}, "shares_of_the_lowest_empty_state_percent": {"Gd 4f": 99, "the rest": 1}, "other_spins_edge_below_the_valence_band_top_eV": 0.0, "other_spins_edge_above_the_conduction_band_bottom_eV": 1.26, "top_and_bottom_have_opposite_spins": true}, "ground_state": {"method": "r²SCAN", "program": "our DFT code", "energy_above_hull_meV_per_atom": 0, "magnetic_order": "ferromagnetic", "kind_of_order_is_decided_in_this_method": false}, "notes_on_the_results": {"notes": ["The remaining notes are on the crystal's structure and ground state.", "The magnetic order is undecided, since the lowest states are too close to rank with confidence."]}, "run_times": {"this_property": ["Our DFT code, r²SCAN single point with density of states (72 atoms, 36 k-points, 240-point k-mesh for the density of states, spin-polarised): 9.1 min on 16 vCPUs (AMD EPYC)."]}}